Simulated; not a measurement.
{"formula": "BaY2O4", "space_group": "Fd-3m", "property": "surface energy and band edges", "of": {"face": "(3 1 1)", "termination": "half a plane of Y, with 2 O at 0.57 Å beneath it as cut"}, "method": {"name": "r²SCAN on a slab", "program": "dft"}, "notes": ["The cut leaves half of one plane on each side, and a face that ends in a whole plane can have very different values.", "The cut breaks 11.0 Y–O (2.30 Å) and 2.4 Ba–O (2.51 Å) bonds per nm², for the two new faces together.", "The slab is bare and stoichiometric. A learned potential (PET-OMat) chose its cut and starting positions, from which r²SCAN relaxed it.", "The remaining notes are on the crystal's structure and ground state.", "The gap in r²SCAN is typically 20 to 30% too narrow, by our tests."], "caution": "Some of these results are doubtful; see the notes after them.", "values": {"surface_energy_J_per_m2": null, "ionisation_energy_eV": null, "electron_affinity_eV": null}, "structure": {"origin_choice": 2, "cell": {"a": 9.956}, "sites": [["Ba", "8a", 0.125, 0.125, 0.125], ["Y", "16d", 0.5, 0.5, 0.5], ["O", "32e", 0.2706, 0.2706, 0.2706]], "relaxed_in": "r²SCAN", "starting_structure": "a calculated one from the Open Quantum Materials Database", "slab": {"atoms": 112, "thickness_A": 12.0, "surface_cell": {"a": 12.19, "b": 14.08, "gamma": 73.2}}}, "ground_state": {"method": "r²SCAN", "program": "dft", "energy_above_hull_meV_per_atom": 31, "magnetic_order": "none"}, "notes_on_the_results": {"notes": ["More than 3.5 Å below the face, neighbouring atoms move 0.5 Å against each other as the slab relaxes, so it may no longer be a piece of this crystal. So its figures are unreliable, and none is given as a value.", "The remaining notes are on the crystal's structure and ground state.", "The crystal lies 31 meV per atom above another structure of this formula, one from the Materials Project in space group Pnma."], "on_the_method": {"known_error": "None applies, since it gives no value."}}, "run_times": {"this_property": ["The learned potential PET-OMat, first guess at the structure, which DFT may not use (14 atoms): 8 s on 4 vCPUs (AMD EPYC).", "The learned potential PET-OMat, screening and relaxations of candidate slabs, 3 runs (at most 128 atoms): from 2.5 min (1 face) to 7.0 min (7 faces) on 16 vCPUs, summing to 12 min.", "r²SCAN relaxation in a fixed cell, 5 runs (cell with vacuum): from 29 s (56 atoms, 6 k-points, 7 steps) to 2.8 min (140 atoms, 6 k-points, 8 steps) on 16 vCPUs (AMD EPYC), summing to 8.0 min.", "r²SCAN single point, 7 runs (cell with vacuum): from 20 s (56 atoms, 6 k-points) to 97 s (140 atoms, 6 k-points) on 16 vCPUs (AMD EPYC), summing to 5.8 min.", "r²SCAN single point, 4 runs: from 21 s (56 atoms, 2 k-points, cell with vacuum) to 39 s (28 atoms, 30 k-points) on 4 vCPUs, summing to 1.9 min.", "r²SCAN single point with band energies, 2 runs (6 k-points, bands at 14 k-points, cell with vacuum): 52 s (84 atoms) and 4.3 min (140 atoms) on 16 vCPUs (AMD EPYC).", "r²SCAN single point with band energies (14 atoms, 3×3×3 k-mesh, bands at 1 k-point): 5 s on 4 vCPUs (Intel Xeon).", "HSE06 single point with band energies (14 atoms, 3×3×3 k-mesh, bands at 1 k-point): 6 s on 16 vCPUs (AMD EPYC).", "HSE06 single point, 2 runs (2 k-points, cell with vacuum): 39 s (56 atoms) and 87 s (84 atoms) on 16 vCPUs (AMD EPYC).", "Together these used 9.0 vCPU-hours.", "These runs were for 3 cuts of its faces together."]}}